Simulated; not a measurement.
{"formula": "Ti2Pd4Cu3", "space_group": "C2/m", "property": "relaxed structure and formation energy", "method": {"name": "r²SCAN", "program": "dft", "known_error": "On alloys and other crystals with few anions or none in our tests, it missed measured formation enthalpies by 0.05 eV per atom and volumes by 1.5% on average. Its competing phases and elements may have used any of our builds. Put on one zero, their energies agreed within 0.13 meV per atom in nine of ten, but about one magnetic run in fifty ended in another state."}, "notes": ["A learned potential took the relaxation's first steps, and DFT finished it. No distortion of lower symmetry was looked for, except any that an order of spins or orbitals brings, so the crystal may be unstable against one.", "The hull is built from a list of measured and predicted phases of these elements, in the same method. Most of those were relaxed by a learned potential and then loosely by DFT, which in a few left the potential's cell as it was.", "In our tests the cohesive energies of 22 transition metals missed by 0.4 eV per atom on average, and a compound carries its elements' errors in proportion.", "The states at the Fermi level are averaged over about 0.1 eV.", "A label such as Pd1 counts that element's sites, in the structure's order.", "The formation energy is relative to ω-Ti (lower in r²SCAN than its usual form), fcc Pd (ferromagnetic in r²SCAN, unlike the real metal; the moments lower that metal by about 10 meV per Pd atom) and fcc Cu.", "Our list of phases has no other structure of this formula, so none was compared."], "structure": {"cell": {"a": 8.389, "b": 3.831, "c": 8.06, "beta": 106}, "sites": [["Ti", "4i", 0.3278, 0, 0.773], ["Pd", "4i", 0.0116, 0, 0.3341], ["Pd", "4i", 0.336, 0, 0.1112], ["Cu", "2a", 0, 0, 0], ["Cu", "4i", 0.3373, 0, 0.4495]], "relaxed_in": "r²SCAN", "before_relaxation": {"source": "a calculated one from the Alexandria database", "space_group": "C2/m", "cell": {"a": 8.495, "b": 3.858, "c": 8.163, "beta": 106.16}, "sites": [["Ti", "4i", 0.3287, 0, 0.7737], ["Pd", "4i", 0.0109, 0, 0.3339], ["Pd", "4i", 0.3358, 0, 0.1113], ["Cu", "2a", 0, 0, 0], ["Cu", "4i", 0.3363, 0, 0.4489]]}}, "values": {"formation_energy_eV_per_atom": -0.437, "energy_above_hull_meV_per_atom": 36, "cohesive_energy_eV_per_atom": 4.6, "band_gap_eV": 0.0, "states_at_fermi_level_per_eV_per_atom": 0.56, "unenhanced_sommerfeld_coefficient_mJ_per_K2_per_mol_of_atoms": 1.32, "density_g_per_cm3": 9.5, "volume_Å3_per_atom": 13.83, "magnetic_order": "none", "dimensions_of_bonding": 3, "is_polar": false, "nearest_neighbours_Å": {"Cu–Cu": 2.62, "Ti–Pd": 2.62, "Pd–Cu": 2.63}, "neighbours": {"Ti": "7 Pd at 2.62 to 2.74 Å and 5 Cu (1 at 2.63, 2 at 2.73 and 2 at 2.77 Å) [cuboctahedron]", "Pd1": "3 Ti (2 at 2.62 and 1 at 2.74 Å), 6 Cu at 2.63 to 2.72 Å and 3 Pd (1 at 2.74 and 2 at 2.76 Å) [cuboctahedron]", "Pd2": "4 Cu (2 at 2.65, 1 at 2.71 and 1 at 2.72 Å), 4 Ti (2 at 2.67, 1 at 2.71 and 1 at 2.72 Å) and 4 Pd (2 at 2.75 and 2 at 2.76 Å) [cuboctahedron]", "Cu1": "8 Pd (4 at 2.65, 2 at 2.67 and 2 at 2.71 Å) and 4 Ti at 2.77 Å [cuboctahedron]", "Cu2": "3 Cu (1 at 2.62 and 2 at 2.67 Å), 3 Ti (1 at 2.63 and 2 at 2.73 Å) and 6 Pd (1 at 2.63, 2 at 2.66 and 3 at 2.72 Å) [cuboctahedron]"}, "shortest_distances_of_other_pairs_Å": {"Ti–Ti": 3.83}, "lowest_mixture_of_other_formulas": [{"formula": "TiPd2Cu", "space_group": "I4/mmm", "share_of_atoms": 0.889, "formation_energy_eV_per_atom": -0.532, "structure_is_from": "Alexandria"}, {"formula": "Cu", "share_of_atoms": 0.111}], "energy_above_that_mixture_meV_per_atom": 36}, "notes_on_the_results": {"notes": ["No lower state came from starting with parallel or opposed spins."]}, "run_times": {"relaxation_and_ground_state": ["The learned potential PET-MAD, first guess at the structure, which DFT may not use (9 atoms): 12 s on 4 vCPUs (AMD EPYC).", "r²SCAN single point, 2 runs (9 atoms): 12 s (288 k-points, light settings) and 17 s (72 k-points, spin-polarised) on 4 vCPUs (AMD EPYC).", "r²SCAN single point, 9 runs: from 7 s (9 atoms, 288 k-points, spin-polarised, light settings) to 31 s (18 atoms, 144 k-points, spin-polarised, light settings) on 16 vCPUs (AMD EPYC), summing to 2.3 min.", "r²SCAN relaxation (9 atoms, 300 k-points, 5 steps): 13 s on 16 vCPUs (AMD EPYC).", "r²SCAN single point with band energies (9 atoms, 384 k-points, bands at 548 k-points): 16 s on 16 vCPUs (AMD EPYC).", "Together these used 47 vCPU-minutes."]}}